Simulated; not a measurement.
{"formula": "BaIn2Te2S2", "space_group": "Cccm", "property": "large polarons", "method": {"name": "r²SCAN+rVV10, by Fröhlich's model and Feynman's solution of it, from the band masses, the Born charges and the vibrations at Γ, with the response to a field in r²SCAN", "program": "dft", "known_error": "In our tests on six simple semiconductors and halides, the electrons' coupling lay within 20% of the value that follows from measurements in five (listed by Devreese, arXiv:cond-mat/0004497) and was half of it in CuCl (whose measured phonon we took from memory), and holes, edges of d or f bands and compounds of Pb, Bi or Po weren't tested."}, "notes": ["Spin–orbit coupling is left out. Where an edge is made of the levels of In or Te, other than s levels, it can change that carrier's mass severalfold, and the other values change with the mass.", "Masses are in electron masses, at the polar phonons' energy from each band edge, and α is the Fröhlich coupling. The model leaves out short-range forces, which can trap a carrier whatever its α.", "Here k is in the reciprocal vectors of the cell that is given.", "The remaining notes are on the crystal's structure and ground state.", "The gap in r²SCAN+rVV10 is typically 20 to 30% too narrow, by our tests."], "values": {"electron_frohlich_coupling": 1.26, "electron_polaron_binding_meV": 28, "electron_polaron_mass_m_e": 0.54, "hole_frohlich_coupling": 2.08, "hole_polaron_binding_meV": 47, "hole_polaron_mass_m_e": 1.5, "mean_longitudinal_polar_phonon_meV": 22}, "structure": {"cell": {"a": 6.949, "b": 11.672, "c": 11.505}, "sites": [["Ba", "4a", 0, 0, 0.25], ["In", "8l", 0.015, 0.2716, 0], ["Te", "8k", 0.25, 0.25, 0.3182], ["S", "8l", 0.2159, 0.0892, 0]], "relaxed_in": "r²SCAN+rVV10", "starting_structure": "a calculated one, made by putting other elements into a structure from the Materials Project or the Crystallography Open Database and relaxing it with the learned potential PET-OMat"}, "ground_state": {"method": "r²SCAN+rVV10", "program": "dft", "energy_above_hull_meV_per_atom": 46, "magnetic_order": "none"}, "notes_on_the_results": {"notes": ["ε∞ is 6.09 and ε₀ is 10.7, and 1/ε∞ − 1/ε₀, as a mean over directions, is 0.0712. The longitudinal polar modes that screen most lie between 8 and 38 meV. One mean stands for them only roughly.", "Electrons, at a point near k = (0.55, 0, 0): the conductivity mass is 0.42, and α uses ⟨√m⟩² = 0.45. Summed over the polar modes, α is 1.26, and with a mean phonon of 22 meV the length √(ħ/2mω) is 19.6 Å. The polaron is bound by 28.3 meV, and its mass is 0.54. By direction and band, the masses run from about 0.23 to 0.96 or more, so one mass stands for them only roughly. Another valley at the zone-boundary point k = (0, 1, 0), 0.07 eV further from the gap, is left out.", "Holes, at Γ: the conductivity mass is 0.81, and α uses ⟨√m⟩² = 1.2. Summed over the polar modes, α is 2.08, and with a mean phonon of 22 meV the length √(ħ/2mω) is 11.8 Å. The polaron is bound by 47.1 meV, and its mass is 1.5. With the band's anisotropy, the coupling adds to the polaron's mass, to first order, as α = 3.24 would in a round band. By direction and band, the masses run from about 0.28 to 9.0 or more, so one mass stands for them only roughly.", "Each band within 0.12 eV of an edge is calculated out to 0.4 Å⁻¹ from it, and interpolated smoothly between the calculated directions. The conductivity mass is from the carriers' mean squared speed in those bands, by Boltzmann's weights. Their kT is set to two fifths of the phonons' energy, so that a parabolic band's current would be carried at that energy.", "For the coupling and the range of masses, a band is taken as a parabola in each direction, which understates α and the polaron's mass where it flattens further out. Where it doesn't reach the phonons' energy, the parabola is fitted where it comes nearest to that, and is rough. In the coupling, a split-off band counts by its Boltzmann factor at 300 K, or is left out if it's over 0.04 eV away and flat in some direction. A polaron's mass is the conductivity mass times the factor that Feynman's whole solution gives for the ellipsoid that best fits its band."]}, "run_times": {"this_property": ["r²SCAN+rVV10 finite-difference Γ-point phonons with their ground state (14 atoms, 32 k-points): 91 s on 16 vCPUs (AMD EPYC).", "r²SCAN DFPT permittivity and Born charges with their ground state (14 atoms, 32 k-points, further k-points of its own for the field's response): 57 s on 16 vCPUs (AMD EPYC).", "r²SCAN+rVV10 single point with band energies, 2 runs (14 atoms, 24 k-points): 11 s (bands at 56 k-points) and 31 s (bands at 197 k-points) on 16 vCPUs (AMD EPYC).", "r²SCAN+rVV10 single point with band energies, 3 runs (14 atoms, 24 k-points): from 10 s to 11 s (both of those: bands at 4 k-points) on 4 vCPUs (AMD EPYC), summing to 32 s.", "Together these used 53 vCPU-minutes."]}}